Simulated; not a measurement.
{"formula": "Ag2Al2SnS6", "space_group": "C2/m", "property": "Mössbauer parameters", "of": {"nucleus": "119Sn"}, "method": {"name": "r²SCAN", "program": "dft", "known_error": "In our tests its isomer shifts missed 27 measured ones by 0.12 mm/s on average, and its splittings were typically a quarter off, and too large for tin(II)."}, "notes": ["The parameters are for atoms at rest. Velocities are for the γ ray of 23.87 keV. The splitting has the sign of eQVzz, for the excited level's tabulated quadrupole moment Q of −132 mb (Stone, IAEA, INDC(NDS)-0833, 2021).", "The isomer shift is against CaSnO₃ or SnO₂, from the density at the nucleus by a straight line that is fitted to the measured shifts of 27 sites. How well it ranks similar crystals hasn't been tested.", "Spin–orbit coupling is left out, which can move the gradients at and beside Sn. In our tests it moved some heavy elements' by next to nothing, and Bi's in Bi₂Se₃ by over half.", "The remaining notes are on the crystal's structure and ground state.", "r²SCAN puts Cu's and Ag's filled d levels too high, so such a compound's gap is typically 0.6 to 1.1 eV too narrow, and can close."], "structure": {"cell": {"a": 6.224, "b": 10.714, "c": 7.359, "beta": 98.78}, "sites": [["Ag", "4g", 0, 0.1765, 0], ["Al", "4h", 0, 0.3422, 0.5], ["Sn", "2c", 0, 0, 0.5], ["S", "4i", 0.3753, 0, 0.6885], ["S", "8j", 0.1399, 0.1767, 0.3166]], "relaxed_in": "r²SCAN", "starting_structure": "a calculated one from the Alexandria database"}, "values": {"sites": {"Sn": {"isomer_shift_mm_per_s": 1.09, "quadrupole_splitting_mm_per_s": 0.43, "Vzz_1e21_V_per_m2": -5.11, "asymmetry": 0.26, "Vzz_axis": "towards a neighbouring S"}}}, "ground_state": {"method": "r²SCAN", "program": "dft", "energy_above_hull_meV_per_atom": 69, "magnetic_order": "none"}, "notes_on_the_results": {"notes": ["By Löwdin's projections, Sn's valence shell holds 1.15 s and 1.97 p electrons, of which the p orbital along the axis of Vzz holds 0.67 electrons, and the two across it 0.65 each on average. These counts move charge from anions to cations, so they compare only between sites with like neighbours, and to about 0.03 electron. In our tests an imbalance of under 0.2 electron followed the gradient poorly. In a few test crystals an s electron was worth about +3.6 mm/s of shift, and a p electron −0.4."]}, "run_times": {"this_property": ["r²SCAN single point with electric field gradients (11 atoms, 180 k-points): 11 s on 4 vCPUs (AMD EPYC).", "r²SCAN single point (11 atoms, 180 k-points): 24 s on 4 vCPUs (AMD EPYC).", "Together these used 2.3 vCPU-minutes."]}}